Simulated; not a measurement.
{"title": "Diffusion of B through Ru₂Al₃, as an interstitial", "series": ["B in intermetallic compounds, between the sites", "Light impurities in Ru₂Al₃, between the sites"], "method": "Plane-wave PAW DFT in VASP 6.6.1, in a neutral periodic cell of the ideal crystal, of fixed size, with no spin–orbit coupling. The supercells have no spin, though PBEsol tested the guest's main structures for a moment. The learned potentials PET-MAD-S 1.6 and PET-OMat-S 1.0 proposed structures and shaped the optimiser's steps, and give none of the values. r²SCAN relaxed them with quicker settings: a coarse 2×2×2 k-mesh, a smearing of 0.2 eV, a cutoff of 400 eV, and softer PAW datasets, some with fewer semicore shells. Those also gave the guest's force constants, by central differences with the host held still. Its final energies are single points at 500 eV, with the recommended or harder datasets, on a 5×5×5 mesh in the coarse mesh's density (Harris's energy), extrapolated from a smearing of 0.1 eV to none. For those each structure was given any symmetry that it had within 0.1 Å, and stretched to those datasets' lattice, which was relaxed at 800 eV. r²SCAN+rVV10, PBEsol and RPBE gave single points at those structures on the coarse mesh, stretched to each one's own lattice (for r²SCAN+rVV10 only to first order, by the pressure), and take r²SCAN's correction for the mesh and its force constants. Each relaxed its own gases and elements.", "search": "Between them the potentials found 14 forms and tried 103 paths. r²SCAN's runs on those that could matter numbered 21 for single points, 1 for relaxations and 2 for searches for saddles. Each new saddle that converged was followed down to its ends. Twenty random cases were searched again, harder and from another seed but with the same potentials. They gave no path that was over 0.02 eV (1%) lower. The guest may push out a host atom that stays near, but the crystal has no other defect. In a real film, grain boundaries are often much faster than the lattice.", "definitions": "A migration barrier is the highest saddle of the lowest path found on which the guest can travel without end in those directions, over its lowest form. Directions are on the conventional cell's three axes. The diffusivity is a lone interstitial's, from harmonic transition-state theory for each hop found, summed over the crystal's network of them. It counts only the guest's own vibrations, and leaves out the host's, tunnelling, recrossing, expansion, melting and changes of phase. The theory fails where a barrier is under a few kT, and an error of 0.1 eV is 0.75 decades at 400 °C. The activation energy and D₀ are those of the tangent to ln D against 1/kT. The permeability is the interstitials' steady flux times a film's thickness, with 1 bar of each named gas on one side and no guest on the other. It assumes a dilute solution, surfaces in equilibrium with the gases, and that no compound of the guest forms, so under a reactive gas it's only a coefficient, to be scaled down to the guest's real activity. A relaxation volume is the defect's swelling of the crystal at a fixed shape: the rise in the cell's pressure times its volume, over the bulk modulus for an even scaling of the perfect crystal. A free crystal's can differ much where the crystal is anisotropic or its atoms shift under pressure, and a small one even in sign. The strain energy is roughly what the even swelling would release, and hasn't been taken off.", "known_errors": "The main method was set against measurements of B, C, N or O in compounds: 1 of its activation energies was off by 8% (0.17 eV too high). That had too few cases for a verdict. Any other quantity here is unchecked. In tests, a still finer mesh moved barriers by up to 0.04 eV (3%) in eight cases, harder datasets at 600 eV by up to 0.01 eV (1%) in six, and a self-consistent density by as much in five. The fine mesh's own correction can be 0.2 eV (about 10%), so the path that the coarse one chose may not be quite the lowest. The cell's size wasn't tested. Relaxation volumes come from the coarse mesh, and were up to 12% off for five interstitials, and probably about 20% for copper's vacancy, though one doubtful test gave 50%. A hop that seemed to lie well under the highest had only one single point, which can miss its top.", "host": {"name": "Ru₂Al₃", "structure": "Os₂Al₃ type", "space_group": "I4/mmm (139)", "r²SCAN lattice constants, Å": [3.077, 3.077, 14.277], "r²SCAN bulk modulus, under a uniform stretch with no relaxation, GPa": 199, "supercell": "125 sites, about 13 Å or more from their images", "formation energy, eV per atom": {"r²SCAN": -0.78, "r²SCAN+rVV10": -0.76, "PBEsol": -0.67, "RPBE": -0.68}, "r²SCAN mean Bader charges, e": {"Ru": -2.85, "Al": 1.9}}, "traps": "In r²SCAN, the Al vacancy binds this guest by 2.93 eV. In r²SCAN, the Ru vacancy binds this guest by 1.32 eV. That vacancy isn't a plain one: with the guest a host atom takes another element's site. Such traps lower the effective diffusivity, but not the steady permeation by interstitials.", "values": {"migration barrier within the (0 0 1) plane, eV": {"static": {"r²SCAN": 1.83, "r²SCAN+rVV10": 1.84, "PBEsol": 1.81, "RPBE": 1.7}, "with zero-point energies": {"r²SCAN": 1.79, "r²SCAN+rVV10": 1.81, "PBEsol": 1.78, "RPBE": 1.66}}, "migration barrier in all three dimensions, eV": {"static": {"r²SCAN": 2.22, "r²SCAN+rVV10": 2.25, "PBEsol": 2.17, "RPBE": 1.98}, "with zero-point energies": {"r²SCAN": 2.2, "r²SCAN+rVV10": 2.23, "PBEsol": 2.14, "RPBE": 1.95}}, "agreement": "r²SCAN, r²SCAN+rVV10, PBEsol and RPBE put the lowest static barrier from 1.70 to 1.84 eV, a spread of 8% of r²SCAN's value.", "diffusivity in the fastest direction": {"direction, in r²SCAN at 400 °C": "within the (0 0 1) plane", "log₁₀ D, with D in m²/s": {"100 °C": {"r²SCAN": -30.7, "r²SCAN+rVV10": -30.9, "PBEsol": -30.5, "RPBE": -28.9}, "400 °C": {"r²SCAN": -19.7, "r²SCAN+rVV10": -19.9, "PBEsol": -19.6, "RPBE": -18.8}, "800 °C": {"r²SCAN": -14.7, "r²SCAN+rVV10": -14.7, "PBEsol": -14.6, "RPBE": -14.1}}, "activation energy at 400 °C, eV": {"r²SCAN": 1.82, "r²SCAN+rVV10": 1.83, "PBEsol": 1.81, "RPBE": 1.69}, "log₁₀ D₀ at 400 °C, with D₀ in m²/s": {"r²SCAN": -6.1, "r²SCAN+rVV10": -6.1, "PBEsol": -6.1, "RPBE": -6.1}}, "diffusivity in the slowest direction": {"direction, in r²SCAN at 400 °C": "along [0 0 1]", "log₁₀ D, with D in m²/s": {"100 °C": {"r²SCAN": -35.4, "r²SCAN+rVV10": -35.8, "PBEsol": -34.7, "RPBE": -32.1}, "400 °C": {"r²SCAN": -22.1, "r²SCAN+rVV10": -22.3, "PBEsol": -21.6, "RPBE": -20.2}, "800 °C": {"r²SCAN": -15.9, "r²SCAN+rVV10": -16.0, "PBEsol": -15.6, "RPBE": -14.7}}, "activation energy at 400 °C, eV": {"r²SCAN": 2.22, "r²SCAN+rVV10": 2.25, "PBEsol": 2.16, "RPBE": 1.98}, "log₁₀ D₀ at 400 °C, with D₀ in m²/s": {"r²SCAN": -5.5, "r²SCAN+rVV10": -5.5, "PBEsol": -5.5, "RPBE": -5.5}}, "log₁₀ of the permeability in the fastest direction, in atoms m⁻¹ s⁻¹": {"under B₂H₆ and H₂": {"100 °C": {"r²SCAN": -10.0, "r²SCAN+rVV10": -9.1, "PBEsol": -7.6, "RPBE": -7.3}, "400 °C": {"r²SCAN": 6.7, "r²SCAN+rVV10": 7.2, "PBEsol": 7.9, "RPBE": 8.1}, "800 °C": {"r²SCAN": 14.5, "r²SCAN+rVV10": 14.8, "PBEsol": 15.3, "RPBE": 15.4}}}}, "the lowest form, in r²SCAN": {"form": "The guest lies 1.54 Å from the nearest site, which is one of Al.", "guest's nearest atoms' distances, Å": {"Al": [2.02, 2.02], "Ru": [2.08, 2.08, 2.08, 2.08]}, "guest's Bader charge, e": -0.99, "guest's Bader volume, Å³": 9.6, "quanta of the guest's vibrations, meV": [72, 73, 103], "relaxation volume, Å³": 9.8, "strain energy of the fixed cell, eV": 0.04, "atoms around the guest (x y z from it, Å)": "Al 0.00 2.02 0.00; Al 0.00 -2.02 0.00; Ru -1.49 0.00 -1.46; Ru 1.49 0.00 -1.46; Ru -1.49 0.00 1.46; Ru 1.49 0.00 1.46; Al 0.00 1.58 -2.79; Al 0.00 -1.58 -2.79; Al 0.00 1.58 2.79; Al 0.00 -1.58 2.79; Al -3.08 1.57 0.00; Al 3.08 1.57 0.00; Al -3.08 -1.57 0.00; Al 3.08 -1.57 0.00"}, "the highest saddle for travel within the (0 0 1) plane, in r²SCAN": {"on a hop in which": "the guest moves 2.18 Å", "form": "The guest lies 1.25 Å from the nearest site, which is one of Al. Site with no atom of its own within 0.7 Å: Al (1.2 Å from the guest). An atom of Al (2.0 Å from the guest) lies off the sites, or shares one.", "guest's nearest atoms' distances, Å": {"Ru": [1.93, 1.93], "Al": [1.96, 2.43, 2.43]}, "guest's Bader charge, e": -0.6, "guest's Bader volume, Å³": 9.7, "quanta of the guest's vibrations across the path, meV": [83, 94], "relaxation volume, Å³": 11.7, "strain energy of the fixed cell, eV": 0.05, "atoms around the guest (x y z from it, Å)": "Ru -0.74 -0.74 -1.62; Ru -0.74 -0.74 1.62; Al 1.38 1.38 0.00; Al -2.27 0.86 0.00; Al 0.86 -2.27 0.00; Ru -0.60 2.36 -1.49; Ru 2.36 -0.60 -1.49; Ru -0.60 2.36 1.49; Ru 2.36 -0.60 1.49; Al 0.89 0.89 -2.83; Al 0.89 0.89 2.83; Al -2.25 -2.25 0.00"}, "the highest saddle for travel in all three dimensions, in r²SCAN": {"on a hop in which": "the guest moves 2.26 Å", "form": "The guest lies 1.65 Å from the nearest site, which is one of Ru.", "guest's nearest atoms' distances, Å": {"Ru": [1.86, 1.86], "Al": [2.05, 2.05]}, "guest's Bader charge, e": -0.86, "guest's Bader volume, Å³": 10.6, "quanta of the guest's vibrations across the path, meV": [82, 112], "relaxation volume, Å³": 13.3, "strain energy of the fixed cell, eV": 0.06, "atoms around the guest (x y z from it, Å)": "Ru -1.75 0.00 0.62; Ru 1.75 0.00 0.62; Al 0.00 -1.89 -0.78; Al 0.00 1.89 -0.78; Al 0.00 1.58 2.09; Al 0.00 -1.58 2.09; Al -1.52 0.00 -2.20; Al 1.52 0.00 -2.20"}, "path": {"about": "These hops can be repeated without end, with any steps between forms that differ by under 0.35 Å, which are taken to have no barrier and aren't listed. Energies here are r²SCAN's with the quicker settings, which can be 0.1 eV or more off, over form A, which is the lowest. A form with no energy wasn't fully relaxed in DFT, and its shape may be a learned potential's.", "forms": {"A": {"energy, eV": 0.0, "form": "The guest lies 1.54 Å from the nearest site, which is one of Al.", "guest's nearest atoms' distances, Å": {"Al": [2.02, 2.02], "Ru": [2.08, 2.08, 2.08, 2.08]}}}, "hops": [{"from": "A", "to": "A", "in which": "the guest moves 2.18 Å", "top, eV": 1.88}]}, "run_times": ["a perfect crystal, relaxed in r²SCAN in VASP, 5 runs (1 to 12 atoms): 50 to 1,360 s each on 32 vCPUs (AMD EPYC, Intel Xeon).", "a perfect crystal, relaxed in PBEsol in VASP, 4 runs (1 to 12 atoms): 27 to 375 s each on 32 vCPUs (AMD EPYC, Intel Xeon).", "a perfect crystal, relaxed in RPBE in VASP, 4 runs (1 to 12 atoms): 27 to 685 s each on 32 vCPUs (AMD EPYC).", "a perfect crystal, relaxed in r²SCAN+rVV10 in VASP, 4 runs (1 to 12 atoms): 52 to 811 s each on 32 vCPUs (AMD EPYC, Intel Xeon).", "a reference gas, relaxed in r²SCAN in VASP, with its vibrations, 2 runs (2 to 8 atoms): 197 to 926 s each on 16 vCPUs (AMD EPYC).", "a reference gas, relaxed in PBEsol in VASP, with its vibrations, 2 runs (2 to 8 atoms): 195 to 347 s each on 16 vCPUs (AMD EPYC).", "a reference gas, relaxed in RPBE in VASP, with its vibrations, 2 runs (2 to 8 atoms): 90 to 338 s each on 16 vCPUs (AMD EPYC).", "a reference gas, relaxed in r²SCAN+rVV10 in VASP, with its vibrations, 2 runs (2 to 8 atoms): 550 to 2,376 s each on 16 vCPUs (AMD EPYC).", "single points in r²SCAN and r²SCAN+rVV10 in VASP, with Bader charges by critic2, and r²SCAN's levels on the fine mesh, 4 runs (125 to 126 atoms): 3,162 to 4,645 s each on 32 vCPUs (AMD EPYC, Intel Xeon).", "a PBEsol single point in VASP, on the coarse mesh, 4 runs (125 to 126 atoms): 518 to 778 s each on 16 vCPUs (AMD EPYC).", "a RPBE single point in VASP, on the coarse mesh, 4 runs (125 to 126 atoms): 731 to 1,156 s each on 16 vCPUs (AMD EPYC, Intel Xeon).", "a search for forms and paths with the learned potential PET-MAD-S 1.6, which only proposes structures (126 atoms): 1,603 s on 8 vCPUs (AMD EPYC).", "a search for forms and paths with the learned potential PET-OMat-S 1.0, which only proposes structures (126 atoms): 541 s on 8 vCPUs (AMD EPYC).", "the choice of the next runs, with any further paths from the learned potential PET-MAD-S 1.6, 4 runs: 3 s each on 4 vCPUs (AMD EPYC).", "a r²SCAN single point in VASP, to screen a proposed structure, 21 runs (126 atoms): 465 to 1,044 s each on 16 vCPUs (AMD EPYC, Intel Xeon).", "a r²SCAN relaxation in VASP, with the guest's force constants (126 atoms): 2,071 s on 32 vCPUs (AMD EPYC).", "a r²SCAN search for a saddle in VASP, with the guest's force constants and a descent to its ends, 2 runs (126 atoms): 4,797 to 6,801 s each on 32 vCPUs (AMD EPYC).", "PBEsol single points in VASP, with and without spin, 2 runs (126 atoms): 1,338 to 1,771 s each on 16 vCPUs (AMD EPYC, Intel Xeon)."]}